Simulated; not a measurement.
{"formula": "K3(B12H12)I", "space_group": "R-3m", "property": "lattice thermal conductivity", "of": {"temperature_K": 300}, "method": {"name": "harmonic phonons by finite displacements in r²SCAN", "program": "Our DFT code for the forces and phonopy 4.13 for the interpolation, with our own scripts for the force constants and sums", "known_error": "In our tests of r²SCAN, 11 of 136 crystals with a measured structure had an imaginary mode, and in 7 crystals whose lowest mode was at 20i to 73i cm⁻¹, VASP's lay within 9 cm⁻¹ of it."}, "notes": ["The values leave out spin–orbit coupling.", "The remaining notes are on the crystal's structure and ground state.", "The gap in r²SCAN is typically 20 to 30% too narrow, by our tests.", "With spin–orbit coupling a gap in r²SCAN is usually too narrow, so it needn't be nearer the real one than the gap without."], "caution": "Some of these results are doubtful; see the notes after them.", "values": {"conductivity_W_per_m_K": null}, "structure": {"cell": {"a": 10.193, "c": 11.193}, "sites": [["K", "9d", 0.5, 0, 0.5], ["B", "18h", 0.0579, 0.9421, 0.3801], ["B", "18h", 0.0939, 0.9061, 0.5285], ["H", "18h", 0.0989, 0.9011, 0.2951], ["H", "18h", 0.1605, 0.8395, 0.55], ["I", "3a", 0, 0, 0]], "relaxed_in": "r²SCAN", "starting_structure": "a measured one from the Crystallography Open Database"}, "ground_state": {"method": "r²SCAN", "program": "our DFT code", "energy_above_hull_meV_per_atom": 6, "magnetic_order": "none"}, "notes_on_the_results": {"notes": ["No conductivity was calculated, since the Boltzmann equation needs every phonon to be real.", "There are imaginary modes at 3 of the 4 wavevectors that were calculated. The lowest calculated mode is 42i cm⁻¹ at Γ. It has 80% of its kinetic energy on B and 20% on H, and moves the atoms mostly perpendicular to c. H moves furthest. So the crystal would distort at 0 K, unless zero-point motion prevents it. Heat can make such a structure stable, which harmonic phonons can't show."]}, "run_times": {"this_property": ["Our DFT code, r²SCAN single point (28 atoms, 32 k-points): 10 s on 4 vCPUs (AMD EPYC).", "Our DFT code, r²SCAN single point, 81 runs: from 4 s (28 atoms, 32 k-points) to 19 s (56 atoms, 16 k-points) on 16 vCPUs, summing to 14 min.", "Our DFT code, r²SCAN DFPT permittivity and Born charges with their ground state (28 atoms, 32 k-points, further k-points of its own for the field's response): 10 s on 16 vCPUs (AMD EPYC).", "phonopy, phonon spectrum and thermal properties from given force constants (28 atoms): 4 s on 4 vCPUs (AMD EPYC).", "phonopy, phonon density of states from given force constants (28 atoms): 2 s on 4 vCPUs (AMD EPYC).", "Together these used 3.8 vCPU-hours."]}}